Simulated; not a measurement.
{"formula": "Rh2SbTe", "space_group": "P-6m2", "property": "relaxed structure and formation energy", "method": {"name": "r²SCAN", "program": "dft", "known_error": "On compounds other than oxides and halides in our tests, it missed measured formation enthalpies by 0.06 eV per atom and volumes by 1.6% on average. Its competing phases and elements may have used any of our builds. Put on one zero, their energies agreed within 0.13 meV per atom in nine of ten, but about one magnetic run in fifty ended in another state."}, "notes": ["A learned potential took the relaxation's first steps, and DFT finished it. No distortion of lower symmetry was looked for, except any that an order of spins or orbitals brings, so the crystal may be unstable against one.", "The values with spin–orbit coupling rest on a further run, with no atom moved. All the others leave it out.", "The hull is built from a list of measured and predicted phases of these elements, in the same method. Most of those were relaxed by a learned potential and then loosely by DFT, which in a few left the potential's cell as it was.", "In our tests the cohesive energies of 22 transition metals missed by 0.4 eV per atom on average, and a compound carries its elements' errors in proportion.", "The states at the Fermi level are averaged over about 0.1 eV.", "The formation energy is relative to fcc Rh, rhombohedral Sb and trigonal Te.", "Our list of phases has no other structure of this formula, so none was compared."], "values": {"formation_energy_eV_per_atom": -0.426, "energy_above_hull_meV_per_atom": 34, "cohesive_energy_eV_per_atom": 4.35, "band_gap_eV": 0.0, "states_at_fermi_level_per_eV_per_atom": 0.52, "unenhanced_sommerfeld_coefficient_mJ_per_K2_per_mol_of_atoms": 1.22, "density_g_per_cm3": 9.66, "volume_Å3_per_atom": 19.55, "magnetic_order": "none", "formation_energy_with_spin_orbit_eV_per_atom": -0.418, "band_gap_with_spin_orbit_eV": 0.0, "states_at_fermi_level_with_spin_orbit_per_eV_per_atom": 0.51, "dimensions_of_bonding": 3, "is_polar": false, "nearest_neighbours_Å": {"Rh–Sb": 2.7, "Rh–Te": 2.72}, "neighbours": {"Rh": "3 Sb at 2.70 Å, 3 Te at 2.72 Å and 2 Rh at 2.78 and 2.85 Å", "Sb": "6 Rh at 2.70 Å [distorted trigonal prism]", "Te": "6 Rh at 2.72 Å [distorted TeRh₆ trigonal prism]"}, "lowest_mixture_of_other_formulas": [{"formula": "RhSb", "space_group": "Pnma", "share_of_atoms": 0.5, "formation_energy_eV_per_atom": -0.524, "structure_is_from": "the Materials Project"}, {"formula": "RhTe", "space_group": "P2_1/c", "share_of_atoms": 0.5, "formation_energy_eV_per_atom": -0.397, "structure_is_by_analogy": true}], "energy_above_that_mixture_meV_per_atom": 34}, "structure": {"cell": {"a": 4.003, "c": 5.637}, "sites": [["Rh", "2g", 0, 0, 0.2469], ["Sb", "1c", "1/3", "2/3", 0], ["Te", "1f", "2/3", "1/3", 0.5]], "relaxed_in": "r²SCAN", "before_relaxation": {"source": "a calculated one from the Alexandria database", "space_group": "P-6m2", "cell": {"a": 4.031, "c": 5.668}, "sites": [["Rh", "2g", 0, 0, 0.2475], ["Sb", "1c", "1/3", "2/3", 0], ["Te", "1f", "2/3", "1/3", 0.5]]}}, "notes_on_the_results": {"notes": ["Through its 3 Te, Rh shares a face with 1 Rh, and corners with 12 Rh (Rh–Te–Rh 95 to 130°). That count leaves out Sb.", "No lower state came from starting with parallel spins."]}, "run_times": {"relaxation_and_ground_state": ["The learned potential PET-MAD, first guess at the structure, which DFT may not use (4 atoms): 12 s on 4 vCPUs (AMD EPYC).", "r²SCAN single point, 4 runs (4 atoms): from 6 s (567 k-points, light settings) to 9 s (567 k-points, spin-polarised, light settings) on 4 vCPUs (AMD EPYC), summing to 32 s.", "r²SCAN relaxation (4 atoms, 567 k-points, 6 steps): 11 s on 4 vCPUs (AMD EPYC).", "r²SCAN relaxation (4 atoms, 3,468 k-points, 5 steps): 12 s on 16 vCPUs (AMD EPYC).", "r²SCAN single point with band energies (4 atoms, 700 k-points, bands at 218 k-points): 11 s on 4 vCPUs (AMD EPYC).", "r²SCAN single point with density of states (4 atoms, 1,960 k-points): 14 s on 4 vCPUs (AMD EPYC).", "r²SCAN+SOC single point with density of states (4 atoms, 1,960 k-points): 20 s on 16 vCPUs (AMD EPYC).", "Together these used 14 vCPU-minutes."]}}